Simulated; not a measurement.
{"formula": "ZnSb2O6", "space_group": "P4_2/mnm", "property": "dielectric response", "method": {"name": "r²SCAN perturbation theory, at 0 K", "program": "dft", "known_error": "In our tests against measurements, in r²SCAN, electronic permittivities of main-group and closed-shell compounds were typically 4% too high (65 crystals), and static ones under 20 were 4% off (85, mostly measured at room temperature)."}, "notes": ["The indices and the reflectance, at normal incidence, hold well below the gap and above the vibrations, and the polarisability is by Clausius and Mossotti's relation. A single permittivity is a mean over directions, and the single index and the reflectance follow from the mean electronic permittivity. The principal indices are listed lowest first, and the birefringence is their spread.", "Tensors have x along a and y in the plane of a and b, and a Born tensor is that of the atom at its site's listed position, with a row for each direction of the field. An element's sites are numbered in the structure's order.", "The listed frequencies are harmonic, at Γ and transverse, with each degenerate set given once. Stability away from Γ wasn't calculated.", "The values leave out spin–orbit coupling.", "The remaining notes are on the crystal's structure and ground state.", "The gap of an oxide of Zn, Cd, In or tetravalent Sn in r²SCAN is often half the real one."], "values": {"static_permittivity": 11.7, "electronic_permittivity": 4.21, "ionic_permittivity": 7.5, "refractive_index": 2.05, "principal_refractive_indices": [2.025, 2.025, 2.107], "birefringence": 0.082, "reflectance_below_the_gap": 0.119, "electronic_polarisability_Å3_per_formula_unit": 12.6, "static_permittivity_tensor": [[12.6, 0, 0], [0, 12.6, 0], [0, 0, 9.98]], "electronic_permittivity_tensor": [[4.1, 0, 0], [0, 4.1, 0], [0, 0, 4.44]], "born_charges_e": [{"site": "Zn", "mean": 2.47, "tensor": [[2.39, 0.25, 0], [0.25, 2.39, 0], [0, 0, 2.64]]}, {"site": "Sb", "mean": 4.95, "tensor": [[4.83, 0.56, 0], [0.56, 4.83, 0], [0, 0, 5.17]]}, {"site": "O1", "mean": -1.97, "tensor": [[-1.68, -0.42, 0], [-0.42, -1.68, 0], [0, 0, -2.53]]}, {"site": "O2", "mean": -2.11, "tensor": [[-2.17, -0.84, 0.29], [-0.84, -2.17, 0.29], [0.22, 0.22, -1.98]]}], "infrared_active_frequencies_cm-1": [111, 177, 246, 255, 269, 307, 454, 481, 570, 608, 647, 776], "permittivity_that_each_adds": [0.07, 1.15, 0.17, 1.43, 1.04, 0.82, 1.56, 0.1, 0.25, 0.1, 0.79, 0.02], "other_optical_frequencies_cm-1": [107, 112, 158, 180, 230, 242, 249, 253, 279, 307, 315, 379, 396, 438, 502, 515, 549, 591, 640, 645, 657, 675, 705, 716, 795], "highest_polar_longitudinal_frequency_cm-1": 790}, "structure": {"cell": {"a": 4.682, "c": 9.294}, "sites": [["Zn", "2a", 0, 0, 0], ["Sb", "4e", 0, 0, 0.3322], ["O", "4f", 0.3111, 0.3111, 0], ["O", "8j", 0.3007, 0.3007, 0.3267]], "relaxed_in": "r²SCAN", "starting_structure": "a measured one from the Crystallography Open Database"}, "ground_state": {"method": "r²SCAN", "program": "dft", "energy_above_hull_meV_per_atom": 0, "magnetic_order": "none"}, "notes_on_the_results": {"notes": ["Of the 7.50 that the ions add to the mean permittivity, 1.56 comes from the vibration at 454 cm⁻¹ (kinetic energy 76% O and 24% Sb), 1.43 from that at 255 cm⁻¹ (48% O, 38% Sb and 13% Zn) and 1.15 from that at 177 cm⁻¹ (80% Zn and 11% Sb). The polar vibrations' mean frequency, weighted by what each adds and taken over inverse squares, is 279 cm⁻¹. That leaves out those under 177 cm⁻¹, which together add only 0.07.", "The lowest optical vibration's kinetic energy is 87% Sb and 13% O, and the highest one's 97% O.", "The structure's symmetry forbids piezoelectricity."]}, "run_times": {"this_property": ["r²SCAN DFPT Γ-point phonons, permittivity and Born charges with their ground state (18 atoms, 64 k-points, 240-point k-mesh for the field's response in a reduced basis): 3.0 min on 16 vCPUs (AMD EPYC)."]}}